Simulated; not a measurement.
{"formula": "Ti3Al5", "space_group": "Pmmm", "property": "Bader charges", "method": {"name": "r²SCAN, with Bader's analysis of the density", "program": "our DFT code", "known_error": "In our tests on over 100 crystals, our DFT code's and VASP's mean charges of an element differed by 0.01 e in the median, and by about 0.3 e at most, in perchlorates, where our DFT code's match a calculation with all the electrons."}, "notes": ["Sites are numbered by element in the order of the structure's list, and are given only where an element's atoms differ by 0.05 e or more.", "A Bader charge is not an oxidation state: in a salt it's usually smaller, and in an alloy it also counts how the atoms share the space.", "Our own script averages the atoms' charges, and gives any maximum of the density on a bond between two like atoms of a non-metal or metalloid to those atoms.", "Electrons between the atoms, as in an electride, count as an atom's unless the density has a maximum there."], "caution": "The crystal's structure or ground state is in some doubt; see the notes after the results.", "structure": {"cell": {"a": 3.901, "b": 4.02, "c": 8.078}, "sites": [["Ti", "1a", 0, 0, 0], ["Ti", "2s", 0.5, 0, 0.2652], ["Al", "1c", 0, 0, 0.5], ["Al", "1f", 0.5, 0.5, 0], ["Al", "1h", 0.5, 0.5, 0.5], ["Al", "2r", 0, 0.5, 0.2423]], "relaxed_in": "r²SCAN", "starting_structure": "a calculated one from the Materials Project"}, "values": {"mean_charges_e": {"Ti": 0.81, "Al": -0.49}, "charges_of_unlike_sites_e": {"Al1": -0.33, "Al2": -0.47, "Al3": -0.52, "Al4": -0.55}, "mean_basin_volumes_Å3": {"Ti": 12.7, "Al": 17.7}}, "ground_state": {"method": "r²SCAN", "program": "our DFT code", "energy_above_hull_meV_per_atom": 14, "magnetic_order": "none"}, "notes_on_the_results": {"notes": ["The remaining notes are on the crystal's structure and ground state.", "Another structure of this formula, one from Alexandria in space group I4/mmm, lies 6 meV per atom below the crystal."]}, "run_times": {"this_property": ["Our DFT code, r²SCAN single point with Bader charges (8 atoms, 700 k-points): 27 s on 4 vCPUs (AMD EPYC)."]}}